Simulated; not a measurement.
{"subject": "A step of wet etching: the Si–P bond of SiF₃–PH₂, attacked in water by water, with 3 further water molecules", "context": "The cluster is a free molecule that stands for one site of phosphorus-doped silicon, with no lattice to hold it. The etchant is met in rinses and every aqueous bath. Clusters and etchants are crossed systematically, so this needn't be a workable etch, and one step's rate isn't a film's etch rate.", "cluster_smiles": "F[Si:1](F)(F)[PH2:2]", "etchant_smiles": "[OH2:3]", "numbered_atoms": "1 is the centre, 2 leaves it, and 3 or an atom like it attacks. Protons on N, O, S and halogens are free to move, so the names are of the starting forms.", "total_charge": 0, "method": {"search": "A learned potential (OrbMol-v2), with a correction for the solvent that we fitted to DFT, searched at random for the complexes, intermediates and saddles, with protons passing directly or by way of the other molecules. It kept only paths on which the named etchant breaks the named bond, though a water may bind the centre too, and which leave the cluster's other bonds whole. So an attack by another of the molecules, on another bond or on a capping group may be faster. Most of that search ran on a quicker network that we taught to copy the potential, which then refined the lowest. All structures are closed shells, so no path by way of radicals, or of the solid's own electrons and holes, was searched.", "structures_and_vibrations": "B3LYP-D4 in PySCF, in a C-PCM continuum of water with SMD's radii (but at least 2 Å for metals), then converged the lowest candidates, followed each saddle downhill to both its ends by relaxations in short steps, and gave the vibrations, by differences of its forces. Its basis is def2-SVP on H to F, and def2-TZVP on heavier atoms without the main groups' f functions, with diffuse functions on N, chalcogens and halogens. Every structure, vibration and energy here is from DFT or beyond. ", "energies": "Final energies are single points by PySCF, in the def2-TZVPD basis with density fitting, in SMD's continuum of water at 25 °C, with SMD18's radii for Br and I and at least 2 Å for each metal. Elements past Kr have def2's scalar-relativistic core potentials, and there is no other relativity, no spin–orbit coupling and no counterpoise correction. The second continuum is C-PCM, with 1.2 times the van der Waals radii (1.32 Å for H, and at least 2.4 Å for metals) and no surface tensions. The values in a vacuum are on the same structures. There most ions with two or more negative charges don't bind their last electrons, which only the basis holds in. CCSD(T) is a composite estimate of its basis limit in a vacuum, with ωB97M-V's solvation energy added: Hartree–Fock in quadruple zeta, MP2's correlation extrapolated from triple and quadruple zeta (both by PySCF), and Psi4's DLPNO-CCSD(T) less its local MP2 in triple zeta, with its normal cut-offs, but for a tight one on pairs and looser ones on triples. The bases are jun-cc-pV(n+d)Z for H, B to F and Al to Cl, cc-pwCVnZ for the d block, and aug-cc-pwCVnZ less its highest diffuse shell for the heavier p block, with core potentials from Cu on. The d block's outer cores and the heavier p block's d shells are correlated, and other cores are frozen. On 14 small reactions of ours, the local approximation was 0.014 eV (0.6% of their mean size) from canonical CCSD(T) on average, and at most 0.04 eV (3%), and bound every complex a little too weakly.", "charges_and_bond_orders": "Charges, Wiberg's bond orders (both in intrinsic atomic orbitals) and frontier levels are ωB97M-V's in SMD. Atoms are numbered by their lines in that point's own structure, and angles are in degrees.", "free_energies": "A free energy adds to each method's energy the zero-point and thermal terms of a rigid rotor and harmonic oscillator, with Grimme's free-rotor entropy for soft modes, at 1 mol/L. Each state is the lowest arrangement that was found for it, with no symmetry number or entropy of conformers, so values are for one bond. Changes of conformer and of hydrogen bonds, the moves of protons away from an intermediate's centre or within the reactants' and products' complexes, and a metal's uptake of water are all taken to be fast.", "barriers_and_rates": "The barrier is the largest rise in free energy along the path, from the separate reactants, their complex, or any intermediate that is reached before that rise's top. B3LYP-D4, with estimated thermal terms, judges which minima off the path are so reached. But where such a minimum seemed deep enough to raise the barrier, and its way in lay within about 30 kJ/mol of that top, ωB97M-V at 25 °C settles it for all methods. Every method's barrier is along the path that is lowest by ωB97M-V, which needn't be its own lowest. Rates are Eyring's, with no tunnelling or recrossing. The continuum is that of pure water at 25 °C at every temperature, which is a rough stand-in for a hot or concentrated bath, and its own entropy is counted in the energy. Bringing molecules together costs a gas's entropy here, so a barrier from the separate reactants probably grows too fast with temperature, by roughly 15 kJ/mol in 100 K, and these rates give no reliable activation energy."}, "known_errors": "These calculations missed their check against measurements, in every method. On 31 measured rates of molecules in water, ωB97M-V's barriers are 13 kJ/mol (17%) off on average, which is over a hundredfold in rate. It orders 49 of 53 clearly different pairs of molecules' rates rightly, but its differences are about as far off as the measured ones are large. Against 19 etch rates of Si, Ge and their compounds, each taken as one site's barrier, it's 27 kJ/mol (30%) off, and orders only 16 of 21 clear pairs rightly, so it doesn't predict selectivities. Its 22 activation energies are 30 kJ/mol (51%) too low on average. No molecule tested an oxidation, fluoride's attack on Si, or any bond of Si or Ge but Si–O, and nothing tested HfO₂, ZrO₂, a low-k film or any III–V compound but AlN. In our own tests, three new searches in place of the one, with an earlier and less thorough way of following them up, moved 102 barriers by 4 kJ/mol (6%) on average, 13 of them by over 10, and by at most 26. Converging and vibrating the structures again in a triple-zeta basis on every atom moved 21 smaller cases' barriers by 1.2 kJ/mol (1.4%) on average, and by at most 4. The forces leave out the grid's response. Adding it, on a finer grid, moved 34 structures' free energies by 0.3 kJ/mol on average (0.4% of a typical barrier), and by at most 3.", "separate_reactants": {"about": "The zero of every level is the cluster alone at 1 mol/L, and the etchant together with its waters at 13.8 mol/L, which is pure water's 55.3 shared among such clusters, each in the continuum.", "cluster": {"centre": "Si2", "centre's_charge": 1.8, "centre's_neighbours": [{"atoms": "Si2–P5", "group": "PH₂, which leaves", "length_ang": 2.216, "bond_order": 1.0, "charge": -0.12}, {"atoms": "Si2–F1", "group": "F", "length_ang": 1.6, "bond_order": 0.64, "charge": -0.58, "hydrogen_bonds_accepted": 0, "angle_from_the_leaving_atom": 112}, {"atoms": "Si2–F3", "group": "F", "length_ang": 1.6, "bond_order": 0.64, "charge": -0.58, "hydrogen_bonds_accepted": 0, "angle_from_the_leaving_atom": 112}, {"atoms": "Si2–F4", "group": "F", "length_ang": 1.6, "bond_order": 0.64, "charge": -0.57, "hydrogen_bonds_accepted": 0, "angle_from_the_leaving_atom": 117}], "highest_filled_eV": -10.393, "lowest_empty_eV": 0.797}, "etchant_with_its_waters": {"molecules": "4 H₂O", "highest_filled_eV": -11.552}}, "mechanism": "associative: the centre takes a new group, and the bond breaks afterwards", "lowest_path_found": [{"point": "held point 1", "what": "No clearly lower saddle was found for this part, in which Si2–O8 forms. So B3LYP-D4 held that bond at a series of lengths, and relaxed each structure from its neighbour, starting from an arrangement that the learned potential had searched for. This is that scan's highest point.", "scan's_lengths_ang": [1.92, 2.06, 2.23, 2.39, 2.55, 2.71, 2.87, 3.03, 3.19, 3.35, 3.51], "scan's_B3LYP-D4_energies_above_a_minimum_with_the_bond_whole_kJ_per_mol": [13.5, 14.0, 16.6, 17.4, 17.8, 18.6, 19.8, 21.2, 22.5, 23.3, 23.7], "free_energy_at_25_C_kJ_per_mol": {"ωB97M-V": 26.3, "PBE0-D3(BJ)": 26.6, "r²SCAN-D4": 24.3, "LC-ωPBE-D3(BJ)": 26.6, "CCSD(T)": 27.5, "ωB97M-V in C-PCM": 30.7}, "energy_without_thermal_terms_by_ωB97M-V_kJ_per_mol": -15.0, "centre": "Si2", "centre's_charge": 1.78, "centre's_neighbours": [{"atoms": "Si2–P5", "group": "PH₂, which leaves", "length_ang": 2.217, "bond_order": 1.0, "charge": -0.13}, {"atoms": "Si2–F1", "group": "F", "length_ang": 1.597, "bond_order": 0.64, "charge": -0.57, "hydrogen_bonds_accepted": 0, "angle_from_the_leaving_atom": 113}, {"atoms": "Si2–F3", "group": "F", "length_ang": 1.6, "bond_order": 0.64, "charge": -0.57, "hydrogen_bonds_accepted": 0, "angle_from_the_leaving_atom": 117}, {"atoms": "Si2–F4", "group": "F", "length_ang": 1.601, "bond_order": 0.64, "charge": -0.58, "hydrogen_bonds_accepted": 0, "angle_from_the_leaving_atom": 110}, {"atoms": "Si2–O8", "group": "OH₂", "length_ang": 3.509, "bond_order": 0, "charge": -0.79, "hydrogen_bonds_accepted": 1, "angle_from_the_leaving_atom": 80}]}, {"point": "intermediate 1", "what": "an adduct", "molecules": "SiH₄POF₃ + 3 H₂O", "free_energy_at_25_C_kJ_per_mol": {"ωB97M-V": 15.0, "PBE0-D3(BJ)": 13.0, "r²SCAN-D4": 6.9, "LC-ωPBE-D3(BJ)": 9.8, "CCSD(T)": 20.8, "ωB97M-V in C-PCM": 19.8}, "energy_without_thermal_terms_by_ωB97M-V_kJ_per_mol": -35.3, "centre": "Si2", "centre's_charge": 1.76, "centre's_neighbours": [{"atoms": "Si2–P5", "group": "PH₂, which leaves", "length_ang": 2.257, "bond_order": 0.91, "charge": -0.22}, {"atoms": "Si2–F1", "group": "F", "length_ang": 1.697, "bond_order": 0.5, "charge": -0.65, "hydrogen_bonds_accepted": 0, "angle_from_the_leaving_atom": 92}, {"atoms": "Si2–F3", "group": "F", "length_ang": 1.64, "bond_order": 0.59, "charge": -0.6, "hydrogen_bonds_accepted": 0, "angle_from_the_leaving_atom": 124}, {"atoms": "Si2–F4", "group": "F", "length_ang": 1.697, "bond_order": 0.5, "charge": -0.65, "hydrogen_bonds_accepted": 0, "angle_from_the_leaving_atom": 92}, {"atoms": "Si2–O8", "group": "OH₂", "length_ang": 1.73, "bond_order": 0.56, "charge": -0.73, "hydrogen_bonds_accepted": 0, "angle_from_the_leaving_atom": 122}]}, {"point": "saddle 1", "what": "Between the two ends of its descents, H17 moves from O6 to O8.", "unstable_mode_per_cm": "481i", "that_mode_mostly_changes": ["O6–H17", "O8–H17"], "free_energy_at_25_C_kJ_per_mol": {"ωB97M-V": 12.6, "PBE0-D3(BJ)": 9.0, "r²SCAN-D4": 0.5, "LC-ωPBE-D3(BJ)": 5.9, "CCSD(T)": 22.2, "ωB97M-V in C-PCM": 21.0}, "energy_without_thermal_terms_by_ωB97M-V_kJ_per_mol": -28.3, "note": "By ωB97M-V, with the thermal terms, it lies under a neighbouring minimum, and so is no barrier from that side.", "centre": "Si2", "centre's_charge": 1.74, "centre's_neighbours": [{"atoms": "Si2–P5", "group": "PH₂, which leaves", "length_ang": 2.263, "bond_order": 0.9, "charge": -0.22}, {"atoms": "Si2–F1", "group": "F", "length_ang": 1.701, "bond_order": 0.5, "charge": -0.65, "hydrogen_bonds_accepted": 0, "angle_from_the_leaving_atom": 91}, {"atoms": "Si2–F3", "group": "F", "length_ang": 1.645, "bond_order": 0.59, "charge": -0.61, "hydrogen_bonds_accepted": 0, "angle_from_the_leaving_atom": 118}, {"atoms": "Si2–F4", "group": "F", "length_ang": 1.723, "bond_order": 0.47, "charge": -0.63, "hydrogen_bonds_accepted": 1, "angle_from_the_leaving_atom": 90}, {"atoms": "Si2–O6", "group": "OH", "length_ang": 1.702, "bond_order": 0.62, "charge": -0.79, "hydrogen_bonds_accepted": 1, "angle_from_the_leaving_atom": 128}], "other_changing_bonds": [{"atoms": "O6–H17", "length_ang": 1.219, "bond_order": 0.4}, {"atoms": "O8–H17", "length_ang": 1.193, "bond_order": 0.43}]}, {"point": "intermediate 2", "what": "an adduct", "molecules": "SiH₃POF₃⁻ + H₃O⁺ + 2 H₂O", "free_energy_at_25_C_kJ_per_mol": {"ωB97M-V": 15.9, "PBE0-D3(BJ)": 10.0, "r²SCAN-D4": 5.7, "LC-ωPBE-D3(BJ)": 8.9, "CCSD(T)": 24.9, "ωB97M-V in C-PCM": 26.5}, "energy_without_thermal_terms_by_ωB97M-V_kJ_per_mol": -42.2, "centre": "Si2", "centre's_charge": 1.75, "centre's_neighbours": [{"atoms": "Si2–P5", "group": "PH₂, which leaves", "length_ang": 2.265, "bond_order": 0.88, "charge": -0.22}, {"atoms": "Si2–F1", "group": "F", "length_ang": 1.729, "bond_order": 0.46, "charge": -0.63, "hydrogen_bonds_accepted": 1, "angle_from_the_leaving_atom": 89}, {"atoms": "Si2–F3", "group": "F", "length_ang": 1.642, "bond_order": 0.59, "charge": -0.6, "hydrogen_bonds_accepted": 0, "angle_from_the_leaving_atom": 125}, {"atoms": "Si2–F4", "group": "F", "length_ang": 1.708, "bond_order": 0.5, "charge": -0.65, "hydrogen_bonds_accepted": 0, "angle_from_the_leaving_atom": 91}, {"atoms": "Si2–O8", "group": "OH", "length_ang": 1.693, "bond_order": 0.66, "charge": -0.86, "hydrogen_bonds_accepted": 1, "angle_from_the_leaving_atom": 119}]}, {"point": "saddle 2", "what": "Between the two ends of its descents, H14 moves from O7 to O9 and H18 moves from O9 to P5.", "unstable_mode_per_cm": "1088i", "that_mode_mostly_changes": ["O9–H18", "P5–H18"], "free_energy_at_25_C_kJ_per_mol": {"ωB97M-V": 48.6, "PBE0-D3(BJ)": 34.7, "r²SCAN-D4": 26.9, "LC-ωPBE-D3(BJ)": 31.7, "CCSD(T)": 57.4, "ωB97M-V in C-PCM": 51.5}, "energy_without_thermal_terms_by_ωB97M-V_kJ_per_mol": 6.3, "centre": "Si2", "centre's_charge": 1.81, "centre's_neighbours": [{"atoms": "Si2–P5", "group": "PH₃, which leaves", "length_ang": 2.29, "bond_order": 0.76, "charge": 0.04}, {"atoms": "Si2–F1", "group": "F", "length_ang": 1.691, "bond_order": 0.5, "charge": -0.65, "hydrogen_bonds_accepted": 0, "angle_from_the_leaving_atom": 87}, {"atoms": "Si2–F3", "group": "F", "length_ang": 1.636, "bond_order": 0.6, "charge": -0.6, "hydrogen_bonds_accepted": 0, "angle_from_the_leaving_atom": 120}, {"atoms": "Si2–F4", "group": "F", "length_ang": 1.701, "bond_order": 0.5, "charge": -0.65, "hydrogen_bonds_accepted": 0, "angle_from_the_leaving_atom": 88}, {"atoms": "Si2–O8", "group": "OH", "length_ang": 1.669, "bond_order": 0.7, "charge": -0.88, "hydrogen_bonds_accepted": 1, "angle_from_the_leaving_atom": 122}], "other_changing_bonds": [{"atoms": "P5–H18", "length_ang": 1.654, "bond_order": 0.59}, {"atoms": "O9–H18", "length_ang": 1.295, "bond_order": 0.34}]}, {"point": "intermediate 3", "what": "an adduct", "molecules": "SiH₄POF₃ + 3 H₂O", "free_energy_at_25_C_kJ_per_mol": {"ωB97M-V": 7.2, "PBE0-D3(BJ)": 9.0, "r²SCAN-D4": 1.8, "LC-ωPBE-D3(BJ)": -6.1, "CCSD(T)": 10.3, "ωB97M-V in C-PCM": 13.0}, "energy_without_thermal_terms_by_ωB97M-V_kJ_per_mol": -28.9, "centre": "Si2", "centre's_charge": 1.86, "centre's_neighbours": [{"atoms": "Si2–P5", "group": "PH₃, which leaves", "length_ang": 2.356, "bond_order": 0.65, "charge": 0.33}, {"atoms": "Si2–F1", "group": "F", "length_ang": 1.68, "bond_order": 0.53, "charge": -0.63, "hydrogen_bonds_accepted": 0, "angle_from_the_leaving_atom": 86}, {"atoms": "Si2–F3", "group": "F", "length_ang": 1.631, "bond_order": 0.61, "charge": -0.59, "hydrogen_bonds_accepted": 0, "angle_from_the_leaving_atom": 122}, {"atoms": "Si2–F4", "group": "F", "length_ang": 1.68, "bond_order": 0.51, "charge": -0.63, "hydrogen_bonds_accepted": 0, "angle_from_the_leaving_atom": 82}, {"atoms": "Si2–O8", "group": "OH", "length_ang": 1.637, "bond_order": 0.76, "charge": -0.9, "hydrogen_bonds_accepted": 1, "angle_from_the_leaving_atom": 119}], "imaginary_modes_counted_as_real_per_cm": ["27i"]}, {"point": "held point 2", "what": "No clearly lower saddle was found for this part, in which Si2–O6 forms. So B3LYP-D4 held that bond at a series of lengths, and relaxed each structure from its neighbour, starting from an arrangement that the learned potential had searched for. This is that scan's highest point.", "scan's_lengths_ang": [1.87, 1.89, 2.03, 2.19, 2.35, 2.52, 2.68, 2.85, 3.01, 3.17, 3.33, 3.49], "scan's_B3LYP-D4_energies_above_a_minimum_with_the_bond_whole_kJ_per_mol": [0.0, 0.0, 4.2, 12.2, 19.8, 25.8, 30.3, 33.3, 34.7, 34.9, 35.0, 35.5], "free_energy_at_25_C_kJ_per_mol": {"ωB97M-V": 12.6, "PBE0-D3(BJ)": 16.1, "r²SCAN-D4": 6.6, "LC-ωPBE-D3(BJ)": 0.9, "CCSD(T)": 17.6, "ωB97M-V in C-PCM": 14.1}, "energy_without_thermal_terms_by_ωB97M-V_kJ_per_mol": -34.4, "centre": "Si2", "centre's_charge": 1.85, "centre's_neighbours": [{"atoms": "Si2–P5", "group": "PH₃, which leaves", "length_ang": 2.34, "bond_order": 0.67, "charge": 0.35}, {"atoms": "Si2–F1", "group": "F", "length_ang": 1.627, "bond_order": 0.61, "charge": -0.59, "hydrogen_bonds_accepted": 0, "angle_from_the_leaving_atom": 114}, {"atoms": "Si2–F3", "group": "F", "length_ang": 1.674, "bond_order": 0.52, "charge": -0.63, "hydrogen_bonds_accepted": 0, "angle_from_the_leaving_atom": 85}, {"atoms": "Si2–F4", "group": "F", "length_ang": 1.683, "bond_order": 0.52, "charge": -0.63, "hydrogen_bonds_accepted": 0, "angle_from_the_leaving_atom": 85}, {"atoms": "Si2–O6", "group": "OH₂", "length_ang": 3.488, "bond_order": 0, "charge": -0.83, "hydrogen_bonds_accepted": 0, "angle_from_the_leaving_atom": 56}, {"atoms": "Si2–O7", "group": "OH", "length_ang": 1.654, "bond_order": 0.73, "charge": -0.87, "hydrogen_bonds_accepted": 1, "angle_from_the_leaving_atom": 128}]}, {"point": "intermediate 4", "what": "an adduct", "molecules": "SiH₆PO₂F₃ + 2 H₂O", "free_energy_at_25_C_kJ_per_mol": {"ωB97M-V": -31.2, "PBE0-D3(BJ)": -22.3, "r²SCAN-D4": -36.1, "LC-ωPBE-D3(BJ)": -36.0, "CCSD(T)": -18.8, "ωB97M-V in C-PCM": -30.8}, "energy_without_thermal_terms_by_ωB97M-V_kJ_per_mol": -79.9, "centre": "Si2", "centre's_charge": 1.89, "centre's_neighbours": [{"atoms": "Si2–P5", "group": "PH₃, which leaves", "length_ang": 2.621, "bond_order": 0.4, "charge": 0.23}, {"atoms": "Si2–F1", "group": "F", "length_ang": 1.668, "bond_order": 0.55, "charge": -0.62, "hydrogen_bonds_accepted": 0, "angle_from_the_leaving_atom": 84}, {"atoms": "Si2–F3", "group": "F", "length_ang": 1.661, "bond_order": 0.53, "charge": -0.63, "hydrogen_bonds_accepted": 0, "angle_from_the_leaving_atom": 84}, {"atoms": "Si2–F4", "group": "F", "length_ang": 1.673, "bond_order": 0.53, "charge": -0.63, "hydrogen_bonds_accepted": 0, "angle_from_the_leaving_atom": 84}, {"atoms": "Si2–O6", "group": "OH₂", "length_ang": 1.874, "bond_order": 0.41, "charge": -0.71, "hydrogen_bonds_accepted": 0, "angle_from_the_leaving_atom": 81}, {"atoms": "Si2–O7", "group": "OH", "length_ang": 1.693, "bond_order": 0.64, "charge": -0.89, "hydrogen_bonds_accepted": 1, "angle_from_the_leaving_atom": 177}]}, {"point": "saddle 3", "what": "Between the two ends of its descents, Si2–P5 breaks and H17 moves from O7 to O9.", "unstable_mode_per_cm": "112i", "that_mode_mostly_changes": ["Si2–P5", "O9–H17"], "free_energy_at_25_C_kJ_per_mol": {"ωB97M-V": -23.8, "PBE0-D3(BJ)": -14.3, "r²SCAN-D4": -30.5, "LC-ωPBE-D3(BJ)": -24.8, "CCSD(T)": -10.3, "ωB97M-V in C-PCM": -22.0}, "energy_without_thermal_terms_by_ωB97M-V_kJ_per_mol": -70.7, "centre": "Si2", "centre's_charge": 1.95, "centre's_neighbours": [{"atoms": "Si2–P5", "group": "PH₃, which leaves", "length_ang": 2.908, "bond_order": 0.23, "charge": 0.14}, {"atoms": "Si2–F1", "group": "F", "length_ang": 1.661, "bond_order": 0.56, "charge": -0.61, "hydrogen_bonds_accepted": 0, "angle_from_the_leaving_atom": 81}, {"atoms": "Si2–F3", "group": "F", "length_ang": 1.665, "bond_order": 0.54, "charge": -0.63, "hydrogen_bonds_accepted": 0, "angle_from_the_leaving_atom": 87}, {"atoms": "Si2–F4", "group": "F", "length_ang": 1.678, "bond_order": 0.53, "charge": -0.63, "hydrogen_bonds_accepted": 0, "angle_from_the_leaving_atom": 87}, {"atoms": "Si2–O6", "group": "OH", "length_ang": 1.701, "bond_order": 0.64, "charge": -0.89, "hydrogen_bonds_accepted": 1, "angle_from_the_leaving_atom": 79}, {"atoms": "Si2–O7", "group": "OH₂", "length_ang": 1.768, "bond_order": 0.5, "charge": -0.72, "hydrogen_bonds_accepted": 0, "angle_from_the_leaving_atom": 178}], "other_changing_bonds": [{"atoms": "O7–H17", "length_ang": 1.105, "bond_order": 0.52}, {"atoms": "O9–H17", "length_ang": 1.344, "bond_order": 0.3}]}, {"point": "the products' complex", "molecules": "SiH₂O₂F₃⁻ + H₃P + H₃O⁺ + H₂O", "free_energy_at_25_C_kJ_per_mol": {"ωB97M-V": -56.0, "PBE0-D3(BJ)": -48.5, "r²SCAN-D4": -62.9, "LC-ωPBE-D3(BJ)": -56.7, "CCSD(T)": -48.3, "ωB97M-V in C-PCM": -46.0}, "energy_without_thermal_terms_by_ωB97M-V_kJ_per_mol": -106.6, "centre": "Si2", "centre's_charge": 2.01, "centre's_neighbours": [{"atoms": "Si2–P5", "group": "PH₃, which leaves", "length_ang": 4.371, "bond_order": 0, "charge": 0.07}, {"atoms": "Si2–F1", "group": "F", "length_ang": 1.705, "bond_order": 0.51, "charge": -0.65, "hydrogen_bonds_accepted": 0}, {"atoms": "Si2–F3", "group": "F", "length_ang": 1.71, "bond_order": 0.48, "charge": -0.62, "hydrogen_bonds_accepted": 1}, {"atoms": "Si2–F4", "group": "F", "length_ang": 1.637, "bond_order": 0.59, "charge": -0.6, "hydrogen_bonds_accepted": 0}, {"atoms": "Si2–O8", "group": "OH", "length_ang": 1.661, "bond_order": 0.72, "charge": -0.92, "hydrogen_bonds_accepted": 0}, {"atoms": "Si2–O9", "group": "OH", "length_ang": 1.692, "bond_order": 0.64, "charge": -0.86, "hydrogen_bonds_accepted": 1}]}], "barrier": {"at_25_C_kJ_per_mol": {"ωB97M-V": 48.6, "PBE0-D3(BJ)": 34.7, "r²SCAN-D4": 26.9, "LC-ωPBE-D3(BJ)": 31.7, "CCSD(T)": 57.4, "ωB97M-V in C-PCM": 51.5}, "range_over_the_methods_kJ_per_mol": 30.5, "that_range_as_percent_of_ωB97M-V's_barrier": 63, "by_ωB97M-V_it_runs": "from the separate reactants to saddle 2", "its_parts_by_ωB97M-V_kJ_per_mol": {"energy_in_a_vacuum": 41.6, "the_continuum": -35.3, "zero_point_energy": -3.3, "thermal_enthalpy": -2.3, "minus_T_times_entropy": 47.9}, "the_same_rise_by_the_structures'_B3LYP-D4_kJ_per_mol": 34.8}, "rates": [{"celsius": 25, "barrier_by_ωB97M-V_kJ_per_mol": 48.6, "log10_of_the_rate_per_second_in_pure_water": {"ωB97M-V": 4.3, "PBE0-D3(BJ)": 6.7, "r²SCAN-D4": 8.1, "LC-ωPBE-D3(BJ)": 7.2, "CCSD(T)": 2.7, "ωB97M-V in C-PCM": 3.8}}, {"celsius": 80, "barrier_by_ωB97M-V_kJ_per_mol": 58.1, "log10_of_the_rate_per_second_in_pure_water": {"ωB97M-V": 4.3, "PBE0-D3(BJ)": 6.3, "r²SCAN-D4": 7.5, "LC-ωPBE-D3(BJ)": 6.8, "CCSD(T)": 3.0, "ωB97M-V in C-PCM": 3.8}}, {"celsius": 160, "barrier_by_ωB97M-V_kJ_per_mol": 72.0, "log10_of_the_rate_per_second_in_pure_water": {"ωB97M-V": 4.3, "PBE0-D3(BJ)": 6.0, "r²SCAN-D4": 6.9, "LC-ωPBE-D3(BJ)": 6.3, "CCSD(T)": 3.2, "ωB97M-V in C-PCM": 3.9}}], "net_reaction": {"about": "That bond's reaction with the neutral reagent, between separate molecules in the continuum with no explicit water, each at 1 mol/L but for water, which is pure. Against eight measured equilibria, ωB97M-V's net reactions are 28 kJ/mol (109%) too favourable for the four in which HF replaces a borate's OH, and 6 (47%) off on average for the rest.", "smiles": "F[Si](F)(F)P + O >> O[Si](F)(F)F + P", "free_energy_at_25_C_kJ_per_mol": {"ωB97M-V": -90.5, "PBE0-D3(BJ)": -78.9, "r²SCAN-D4": -90.5, "LC-ωPBE-D3(BJ)": -83.1, "CCSD(T)": -92.6, "ωB97M-V in C-PCM": -97.1}, "energy_without_thermal_terms_by_ωB97M-V_kJ_per_mol": -75.4}, "starts_in_the_search": 8835, "series": ["SiF₃ bound to a dopant, in which what changes is the group that leaves", "SiF₃–PH₂ with each etchant"], "structures_ang": {"the separate cluster": ["F 1.103 1.745 0.260", "Si -0.095 0.728 -0.042", "F -0.917 1.374 -1.253", "F -1.064 0.846 1.226", "P 0.653 -1.296 -0.544", "H -0.659 -1.842 -0.463", "H 0.978 -1.555 0.817"], "held point 1": ["F 0.432 -1.478 0.475", "Si 1.846 -1.452 -0.268", "F 2.776 -0.513 0.633", "F 2.440 -2.927 -0.079", "P 1.688 -0.952 -2.421", "O -0.691 1.051 2.399", "O -2.606 -0.467 1.138", "O 0.335 1.709 -0.063", "O -1.730 0.408 -1.321", "H 1.806 0.441 -2.174", "H 3.083 -1.169 -2.604", "H -2.378 -0.197 0.213", "H -1.410 0.471 2.042", "H -3.519 -0.172 1.273", "H -0.110 0.456 2.896", "H 0.031 1.540 0.863", "H 0.320 2.672 -0.166", "H -1.374 -0.306 -1.871", "H -0.939 0.886 -0.967"], "intermediate 1": ["F 0.120 2.456 -0.994", "Si -0.907 1.910 0.242", "F -0.236 2.961 1.307", "F -1.845 1.211 1.472", "P -2.742 2.346 -0.999", "O -0.434 -1.806 1.321", "O 1.585 -2.913 -0.214", "O -0.073 0.398 0.143", "O 1.779 -0.408 -1.374", "H -3.556 2.848 0.047", "H -2.336 3.611 -1.493", "H 2.369 -3.255 0.245", "H -0.205 -1.807 2.264", "H 1.308 -3.632 -0.806", "H 0.284 -2.314 0.871", "H 0.700 0.179 -0.511", "H -0.291 -0.447 0.702", "H 1.836 -1.332 -1.029", "H 2.644 -0.007 -1.195"], "saddle 1": ["F 2.076 -1.061 1.192", "Si 0.717 -1.258 0.188", "F 1.692 -1.738 -1.047", "F -0.643 -1.427 -0.857", "P -0.133 -2.843 1.561", "O 0.431 0.418 0.233", "O 1.881 2.138 1.600", "O -1.175 1.765 -0.959", "O -1.610 0.095 -2.907", "H -1.486 -2.422 1.532", "H 0.188 -2.222 2.793", "H -2.529 -0.115 -3.138", "H 1.033 1.012 0.778", "H 2.820 2.137 1.352", "H 1.881 1.959 2.554", "H -1.456 1.218 -1.765", "H -0.406 1.081 -0.357", "H -1.311 -0.640 -2.332", "H -1.972 1.903 -0.419"], "intermediate 2": ["F 0.305 -0.028 1.779", "Si 1.674 0.177 0.744", "F 2.657 0.017 2.050", "F 3.034 0.362 -0.272", "P 0.785 2.125 0.008", "O -1.194 -1.474 -0.874", "O -2.221 -0.964 1.412", "O 1.249 -1.267 -0.030", "O -1.464 0.739 -2.149", "H 1.959 2.901 -0.143", "H 0.368 2.677 1.243", "H -1.366 -0.616 1.746", "H -1.716 -1.339 0.001", "H -1.327 -0.619 -1.431", "H -2.420 -1.738 1.962", "H -0.217 -1.461 -0.582", "H 1.874 -1.534 -0.723", "H -0.846 1.336 -1.675", "H -1.136 0.709 -3.063"], "saddle 2": ["F 0.352 0.138 2.081", "Si 1.737 -0.094 1.138", "F 2.698 0.015 2.458", "F 3.097 -0.214 0.124", "P 1.127 1.790 -0.011", "O -1.449 -2.255 0.320", "O -2.689 -0.146 -0.835", "O 1.188 -1.607 0.699", "O -0.927 1.324 -2.073", "H 2.280 2.420 -0.511", "H 0.659 2.727 0.928", "H -2.251 -0.907 -0.368", "H -1.822 -2.506 1.178", "H -1.615 0.734 -1.609", "H -3.106 0.380 -0.136", "H -0.505 -2.034 0.504", "H 1.759 -2.086 0.079", "H -0.004 1.542 -1.191", "H -0.528 0.781 -2.775"], "intermediate 3": ["F 1.974 0.663 1.490", "Si 1.601 -0.169 0.079", "F 3.092 -0.828 0.038", "F 1.304 -0.668 -1.498", "P 1.158 1.952 -0.847", "O -1.804 -1.771 -0.829", "O -0.254 -0.851 3.308", "O 0.364 -1.044 0.699", "O -1.999 0.095 -2.863", "H 2.128 2.329 -1.790", "H 1.081 3.039 0.036", "H -1.210 -0.934 3.453", "H -2.574 -1.764 -0.241", "H -1.970 0.969 -2.447", "H -0.024 0.016 3.679", "H -1.041 -1.530 -0.252", "H 0.156 -0.943 1.668", "H -0.044 1.981 -1.572", "H -1.937 -0.541 -2.110"], "held point 2": ["F 1.455 -1.699 -2.469", "Si 0.581 -1.181 -1.198", "F 0.985 0.418 -1.483", "F -0.107 -2.701 -0.970", "P -1.591 -0.498 -1.737", "O -1.773 -0.093 1.136", "O 1.324 -1.159 0.280", "O -0.317 2.245 1.273", "O 2.160 1.109 1.601", "H -1.905 0.835 -1.452", "H -1.742 -0.578 -3.135", "H -2.642 -1.278 -1.246", "H -1.257 0.744 1.232", "H -0.525 2.794 2.044", "H -1.297 -0.735 1.684", "H 0.610 1.931 1.421", "H 1.940 0.282 1.113", "H 1.231 -1.958 0.821", "H 2.869 1.524 1.087"], "intermediate 4": ["F 1.445 -0.519 -2.265", "Si 0.558 -0.533 -0.852", "F 0.261 1.100 -0.920", "F 0.465 -2.204 -0.843", "P -1.501 -0.717 -2.464", "O -0.820 -0.585 0.417", "O 1.824 -0.385 0.262", "O -0.940 1.279 2.136", "O 1.731 1.590 2.130", "H -1.286 -0.873 -3.850", "H -2.398 -1.782 -2.243", "H -2.414 0.357 -2.486", "H -0.900 0.189 1.103", "H -1.365 2.079 1.789", "H -0.932 -1.430 0.883", "H 0.026 1.504 2.229", "H 1.854 0.853 1.479", "H 2.213 -1.220 0.558", "H 2.178 1.298 2.939"], "saddle 3": ["F 1.467 -0.820 -2.008", "Si 0.513 -0.610 -0.666", "F 0.476 1.027 -0.968", "F 0.450 -2.278 -0.490", "P -1.565 -0.892 -2.681", "O -0.884 -0.422 0.287", "O 1.810 -0.428 0.523", "O -0.889 1.567 2.150", "O 1.755 1.519 2.006", "H -2.449 0.207 -2.792", "H -1.433 -1.155 -4.066", "H -2.548 -1.874 -2.409", "H -0.987 0.869 1.452", "H -1.302 2.361 1.778", "H -1.234 -1.254 0.638", "H 0.771 1.646 2.163", "H 1.819 0.437 1.210", "H 2.082 -1.229 1.002", "H 2.150 1.328 2.872"], "the products' complex": ["F -0.436 1.405 2.625", "Si -0.794 -0.071 1.850", "F -1.211 -1.540 1.081", "F -1.672 -0.535 3.152", "P 2.092 1.206 -1.174", "O -0.939 -2.282 -1.506", "O -0.953 0.223 -1.805", "O 0.809 -0.492 1.737", "O -1.600 0.753 0.613", "H 3.004 0.220 -0.724", "H 2.160 2.024 -0.020", "H -0.914 -0.821 -1.801", "H -0.981 -2.217 -0.526", "H -1.620 1.715 0.734", "H -0.008 0.540 -1.819", "H -0.089 -2.707 -1.705", "H 1.416 0.171 2.097", "H 3.022 1.942 -1.949", "H -1.285 0.468 -0.859"]}, "run_times": ["search by a learned potential (OrbMol-v2) plus a model of solvation, 6 runs (12 to 19 atoms): 147 to 1,277 s each on 16 vCPUs (AMD EPYC).", "convergence of saddles, with the descents to their ends, by B3LYP-D4 in C-PCM water, in PySCF, 7 runs (19 atoms): 121 to 961 s each on 8 vCPUs (AMD EPYC, Intel Xeon).", "relaxation of the lowest candidates by B3LYP-D4 in C-PCM water, in PySCF, 9 runs (19 atoms): 57 to 385 s each on 8 vCPUs (AMD EPYC, Intel Xeon).", "vibrations by B3LYP-D4 in C-PCM water, in PySCF, 13 runs (19 atoms): 256 to 498 s each on 16 vCPUs (AMD EPYC, Intel Xeon).", "def2-TZVPD single points in PySCF, in four functionals in SMD water, and in ωB97M-V also in C-PCM and a vacuum, 19 runs (3 to 19 atoms): 18 to 540 s each on 4 vCPUs (AMD EPYC, Intel Xeon).", "relaxed scan of a bond by B3LYP-D4 in C-PCM water, in PySCF, 2 runs (19 atoms): 332 to 348 s each on 8 vCPUs (Intel Xeon).", "search by a learned potential (OrbMol-v2) plus a model of solvation, 4 runs (3 to 7 atoms): 10 to 93 s each on 4 vCPUs (AMD EPYC).", "relaxation of the lowest candidates by B3LYP-D4 in C-PCM water, in PySCF, 5 runs (3 to 12 atoms): 14 to 133 s each on 4 vCPUs (AMD EPYC).", "vibrations by B3LYP-D4 in C-PCM water, in PySCF, 5 runs (3 to 12 atoms): 7 to 235 s each on 4 vCPUs (AMD EPYC, Intel Xeon)."]}